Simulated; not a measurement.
{"formula": "Mn2SiF8", "space_group": "C2/m", "property": "phonon spectrum", "method": {"name": "harmonic phonons by finite displacements in r²SCAN+U", "program": "Our DFT code for the forces and phonopy 4.13 for the interpolation, with our own scripts for the force constants and sums", "known_error": "In our tests of r²SCAN, 11 of 136 crystals with a measured structure had an imaginary mode, and in 7 crystals whose lowest mode was at 20i to 73i cm⁻¹, VASP's lay within 9 cm⁻¹ of it."}, "notes": ["The force constants are from frozen waves at 6 distinct wavevectors, on a superlattice that is at least 8 Å across.", "The LO–TO splitting is from Born charges and ε∞ found by perturbation theory in our DFT code with PBEsol+U, on the crystal as relaxed in PBEsol+U, with a U of 3.9 eV on Mn, so the longitudinal modes and the highest frequency are less sure than the rest.", "The optical frequencies at Γ are without the shift of the longitudinal modes.", "The zone's boundary is listed only where a wave doubles the cell.", "The dispersion's lines are in the reciprocal axes of the conventional cell, and run from Γ up to the wave that doubles the primitive cell. A point with * is interpolated, which is least sure for the lowest branches, and can make a real mode imaginary. At ζ = 0 the longitudinal modes have their shift for that direction. On a superlattice under 10 Å across, a low mode with * can be off by half or more, as one was in our test of HfVGe.", "A negative frequency is an imaginary one.", "Wavevectors q are in the reciprocal axes of the conventional cell.", "The remaining notes are on the crystal's structure and ground state.", "In our tests on five chlorides and bromides, the gap in r²SCAN with a U was up to 1.5 eV too narrow. We have tested no fluoride, whose gap may be several eV too narrow.", "r²SCAN+U can choose the wrong magnetic order, or give one to a crystal that really has none."], "caution": "Some of these results are doubtful; see the notes after them.", "values": {"has_imaginary_modes": true, "most_imaginary_frequency_cm-1": -37, "most_imaginary_at": "q = (0, 0, 1/2)", "highest_frequency_cm-1": 887, "optical_frequencies_at_gamma_cm-1": [100, 105, 134, 140, 165, 167, 175, 185, 196, 221, 228, 233, 288, 299, 319, 322, 361, 369, 378, 398, 447, 454, 464, 478, 503, 506, 639, 647, 693, 802], "highest_longitudinal_frequency_at_gamma_cm-1": 886, "frequencies_at_zone_boundary_cm-1": {"q = (0, 0, 1/2)": [-37, 71, 85, 122, 153, 153, 156, 169, 172, 181, 203, 211, 217, 238, 271, 289, 291, 309, 316, 353, 400, 401, 407, 436, 437, 464, 485, 494, 509, 661, 693, 702, 839], "q = (1/2, 1/2, 1/2)": [36, 113, 116, 134, 139, 142, 158, 168, 177, 185, 191, 196, 224, 226, 243, 286, 290, 302, 334, 374, 391, 393, 405, 419, 463, 463, 486, 515, 530, 652, 680, 694, 830], "q = (1, 0, 1/2)": [42, 68, 99, 137, 139, 143, 168, 170, 171, 183, 210, 210, 218, 226, 263, 279, 291, 291, 319, 374, 394, 401, 415, 416, 461, 468, 497, 510, 556, 639, 657, 691, 824], "q = (1, 0, 0)": [64, 65, 71, 108, 109, 135, 147, 162, 168, 185, 191, 202, 211, 224, 266, 282, 297, 325, 335, 370, 374, 381, 385, 433, 445, 464, 475, 507, 533, 680, 687, 688, 839], "q = (1/2, 1/2, 0)": [69, 76, 109, 111, 133, 139, 139, 143, 156, 173, 174, 187, 235, 238, 246, 281, 291, 309, 343, 369, 380, 388, 394, 438, 459, 478, 483, 505, 523, 646, 691, 707, 838]}, "dispersion_cm-1": {"(ζ, 0, 0)": {"ζ = 0": [0, 0, 0, 100, 119, 134, 140, 165, 167, 175, 185, 221, 227, 233, 236, 288, 299, 319, 322, 361, 378, 398, 435, 447, 454, 464, 478, 503, 508, 639, 688, 693, 860], "ζ = 1/2*": [44, 52, 96, 108, 126, 132, 142, 154, 165, 173, 180, 193, 221, 236, 251, 285, 298, 307, 333, 374, 386, 390, 415, 442, 447, 459, 477, 502, 520, 661, 686, 692, 850], "ζ = 1": [64, 65, 71, 108, 109, 135, 147, 162, 168, 185, 191, 202, 211, 224, 266, 282, 297, 325, 335, 370, 374, 381, 385, 433, 445, 464, 475, 507, 533, 680, 687, 688, 839]}, "(0, ζ, 0)": {"ζ = 0": [0, 0, 0, 100, 105, 134, 140, 165, 175, 175, 196, 221, 228, 233, 276, 288, 309, 319, 322, 361, 369, 378, 398, 447, 456, 464, 478, 503, 506, 647, 693, 752, 802], "ζ = 1/2*": [37, 62, 92, 120, 131, 134, 137, 150, 169, 170, 189, 200, 228, 230, 261, 285, 293, 324, 338, 367, 369, 373, 390, 444, 460, 460, 477, 513, 514, 662, 691, 731, 817], "ζ = 1": [64, 65, 71, 108, 109, 135, 147, 162, 168, 185, 191, 202, 211, 224, 266, 282, 297, 325, 335, 370, 374, 381, 385, 433, 445, 464, 475, 507, 533, 680, 687, 688, 839]}, "(0, 0, ζ)": {"ζ = 0": [0, 0, 0, 100, 134, 139, 140, 165, 167, 175, 185, 197, 221, 233, 288, 299, 308, 322, 339, 361, 372, 378, 398, 447, 454, 464, 486, 503, 511, 639, 693, 713, 832], "ζ = 1/4*": [43, 51, 84, 118, 135, 150, 153, 160, 171, 175, 184, 205, 215, 231, 282, 290, 300, 317, 324, 351, 392, 392, 420, 429, 443, 463, 482, 496, 517, 651, 689, 711, 835], "ζ = 1/2": [-37, 71, 85, 122, 153, 153, 156, 169, 172, 181, 203, 211, 217, 238, 271, 289, 291, 309, 316, 353, 400, 401, 407, 436, 437, 464, 485, 494, 509, 661, 693, 702, 839]}}, "density_of_states": {"bin_width_cm-1": 50, "percent_of_modes": [1, 6, 11, 16, 8, 9, 6, 10, 6, 9, 5, 0, 1, 7, 1, 0, 3, 0], "percent_imaginary": 0.1}, "mean_frequency_cm-1": null, "zero_point_energy_meV_per_atom": null, "vibrational_entropy_J_per_K_mol_atoms": null, "isochoric_heat_capacity_J_per_K_mol_atoms": null}, "structure": {"cell": {"a": 8.738, "b": 6.752, "c": 4.301, "beta": 107.3}, "sites": [["Mn", "4i", 0.3448, 0, 0.6579], ["Si", "2a", 0, 0, 0], ["F", "4i", 0.1212, 0, 0.768], ["F", "4i", 0.4058, 0, 0.2051], ["F", "8j", 0.1187, 0.1771, 0.2405]], "relaxed_in": "r²SCAN+U (U = 1.7 eV on Mn)", "starting_structure": "a calculated one from the Alexandria database"}, "ground_state": {"method": "r²SCAN+U", "program": "our DFT code", "energy_above_hull_meV_per_atom": 43, "magnetic_order": "antiferromagnetic"}, "notes_on_the_results": {"notes": ["There are imaginary modes at 1 of the 6 wavevectors that were calculated. The lowest calculated mode is 37i cm⁻¹ at q = (0, 0, 1/2). It has 100% of its kinetic energy on F. F moves furthest. So the crystal would distort at 0 K, unless zero-point motion prevents it. Heat can make such a structure stable, which harmonic phonons can't show.", "The sums over the modes don't count as values, since they need every mode to be real. With every imaginary mode, which is 0.1% of all, taken as a real one of the same size, the sums over the zone give a mean frequency of 330 cm⁻¹, a zero-point energy of 61.4 meV per atom, and at 298 K an entropy of 21.4 and a heat capacity of 19.7 J/(K·mol of atoms). The lowest gap in the spectrum runs from 344 to 351 cm⁻¹.", "The forces are those of its calculated antiferromagnetic order at 0 K.", "The remaining notes are on the crystal's structure and ground state.", "The crystal's relaxation moved far from the starting structure."]}, "run_times": {"this_property": ["Our DFT code, r²SCAN+U single point (22 atoms, 48 k-points, spin-polarised): 21 s on 4 vCPUs (Intel Xeon).", "Our DFT code, r²SCAN+U single point, 91 runs (spin-polarised): from 5 s (22 atoms, 48 k-points) to 35 s (44 atoms, 24 k-points) on 16 vCPUs, summing to 31 min.", "Our DFT code, PBEsol+U single point (22 atoms, 45 k-points, spin-polarised): 9 s on 4 vCPUs (AMD EPYC).", "Our DFT code, PBEsol+U single point (22 atoms, 180 k-points, spin-polarised): 9 s on 16 vCPUs (Intel Xeon).", "Our DFT code, PBEsol+U relaxation (22 atoms, 45 k-points, spin-polarised, 6 steps): 14 s on 16 vCPUs (Intel Xeon).", "Our DFT code, PBEsol+U single point with band energies, 2 runs (22 atoms, 180 k-points, spin-polarised): 17 s (bands at 26 k-points) and 24 s (bands at 76 k-points) on 16 vCPUs (Intel Xeon).", "Our DFT code, PBEsol+U DFPT permittivity and Born charges with their ground state (22 atoms, 45 k-points, further k-points of its own for the field's response, spin-polarised): 31 s on 16 vCPUs (Intel Xeon).", "phonopy, phonon spectrum and thermal properties from given force constants (11 atoms): 4 s on 4 vCPUs (AMD EPYC).", "phonopy, phonon density of states from given force constants (11 atoms): 3 s on 4 vCPUs (AMD EPYC).", "phonopy, phonon dispersion from given force constants (11 atoms): 1 s on 4 vCPUs (AMD EPYC).", "Together these used 8.8 vCPU-hours."]}}